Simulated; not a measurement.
{"material": "amorphous In₁₈Ge₁₄Se₆₈", "family": "selector and phase-change alloys", "design": {"base": "Se", "second": "Ge", "second_percent": 14, "third": "In", "third_percent": 18, "fourth": null, "fourth_percent": 0}, "nominal_atomic_percent": {"Ge": 14.0, "In": 18.0, "Se": 68.0}, "method": "One cell of this glass, which learned potentials quenched from the melt and DFT then relaxed. One cell's values scatter about the glass's. The melts were cooled under a load, which was chosen to bring six trial glasses near their measured densities. So fast a quench leaves more disorder than a real glass has, and the composition may really crystallise or unmix. VASP then calculated the cells in r²SCAN+rVV10 at one k-point, without spin. A cell counts as relaxed if no force is over 0.15 eV/Å. A learned potential proposes how the ions follow a strain or a field, and directions in which it slides are pinned. That can leave one cell's modulus a fifth too high. The moduli are Voigt's averages, an upper bound. Neighbours are counted within 0.4 Å of the sum of their covalent radii but not across four-membered rings, and their means are over the atoms. The mean bond length averages each kind of bond's median. The formation energy is from the elements' crystals and molecules, whose runs had their own cutoff and k-meshes, with no correction. The electrons' responses are plain r²SCAN's. The spectrum is of independent electrons on a finer mesh, with the empty bands raised by HSE06's shift. Tauc's line is fitted where α is 100,000 to 400,000 per cm. The index is at 1550 nm, from that spectrum alone. The index leaves out the defects' absorption, below the Tauc gap or under 0.25 eV in r²SCAN. A nearly gapless cell's index can be a fifth from the others'.", "check_against_measurements": {"summary": "Against measurements on chalcogenide films and glasses, this method's mean error, and its root-mean-square error in a change, were: density 3% low and 4% (32 cases, and 1 with no value); Young's modulus 14% low and 20% (32 cases); index 7% high and 11% (18 cases); dielectric constant κ 4% high and 24% (8 cases, and 2 with no value); Tauc gap 22% low and 29% (27 cases). Over amorphous materials of all sorts, they were 1% high and 2% for 50 bond lengths, and 1% high and 13% for 53 coordination numbers. Between like materials the Tauc gap did no better than predicting no change. There were too few cases to judge dielectric constant κ. No formation energy or thermal conductivity was compared.", "properties": {"density": {"bar": "met", "least_change_taken_as_resolved": "10%"}, "Young's modulus": {"bar": "missed, with an error in a change of 20%, against a bar of 13% and 44% for predicting no change", "least_change_taken_as_resolved": "22%"}, "refractive index": {"bar": "missed, with an error in a change of 11%, against a bar of 3.5% and 22% for predicting no change", "least_change_taken_as_resolved": "13%"}, "mean bond length": {"bar": "missed, with an error in a change of 2.7% among films, against a bar of 2% and 22% for predicting no change", "least_change_taken_as_resolved": "4%"}, "mean coordination number": {"bar": "missed, with an error in a change of 13% (15% among films), against a bar of 10% and 69% for predicting no change", "least_change_taken_as_resolved": "17%"}}, "failed": {"Tauc gap, between like materials": "an error in a change of 29%, against a bar of 9% and 24% for predicting no change"}}, "atoms_in_the_cell": {"Ge": 14, "In": 18, "Se": 68}, "density_g_per_cm3": 4.74, "youngs_modulus_gpa": 19.36, "mean_coordination": 3.0, "mean_bond_length_angstrom": 2.55, "formation_energy_ev_per_atom": -0.32, "bulk_modulus_gpa": 14.967, "shear_modulus_gpa": 7.536, "failures": [], "structure_from_the_learned_potential": {"cubic_cell_side_angstrom": 14.215, "positions_angstrom": {"Ge": [[4.835, 10.883, 13.455], [12.045, 8.641, 11.606], [13.639, 0.266, 10.068], [7.029, 1.167, 13.321], [3.822, 8.667, 1.221], [12.97, 3.109, 12.444], [9.889, 1.025, 1.188], [9.83, 11.488, 6.078], [7.008, 7.58, 2.746], [11.87, 3.022, 2.511], [6.926, 9.245, 8.595], [9.014, 3.934, 6.595], [14.116, 4.777, 5.055], [13.054, 11.214, 4.105]], "In": [[1.981, 11.85, 5.441], [11.411, 6.243, 13.637], [3.816, 2.126, 0.922], [0.184, 10.345, 1.061], [6.575, 3.277, 9.804], [3.519, 9.207, 7.332], [4.101, 1.052, 4.262], [1.128, 1.707, 7.369], [2.089, 3.669, 11.142], [4.359, 6.335, 9.556], [1.215, 7.662, 3.946], [13.13, 13.107, 7.144], [3.999, 14.192, 12.168], [9.1, 9.909, 0.868], [7.565, 0.57, 5.68], [10.589, 8.898, 8.22], [5.287, 12.267, 6.836], [3.017, 4.837, 6.474]], "Se": [[6.523, 1.649, 3.622], [8.366, 9.813, 12.622], [13.916, 10.524, 6.18], [3.831, 11.027, 1.432], [9.802, 1.813, 5.985], [2.365, 1.824, 12.979], [10.808, 3.859, 12.861], [13.579, 7.453, 12.94], [3.017, 6.04, 12.026], [13.407, 12.185, 9.555], [3.34, 11.773, 11.825], [13.113, 4.875, 1.538], [9.965, 4.391, 8.746], [12.252, 0.919, 1.48], [12.531, 1.307, 8.261], [5.994, 9.599, 6.425], [5.016, 8.939, 9.932], [8.441, 7.486, 8.613], [10.42, 11.983, 1.744], [2.051, 5.091, 3.979], [8.08, 6.428, 0.991], [3.916, 3.68, 9.327], [9.538, 5.415, 4.779], [0.429, 4.277, 7.334], [7.023, 11.779, 13.213], [11.452, 12.934, 4.99], [9.057, 2.461, 9.676], [9.912, 11.586, 8.615], [7.118, 9.882, 2.55], [2.943, 11.648, 7.985], [5.5, 5.82, 6.864], [12.888, 0.714, 12.266], [0.237, 3.595, 0.134], [4.866, 8.522, 13.322], [4.314, 12.666, 4.429], [12.639, 2.967, 4.761], [6.254, 0.838, 11.078], [1.503, 7.993, 1.28], [2.157, 1.462, 2.657], [2.285, 7.06, 7.976], [6.678, 5.675, 10.931], [12.394, 9.529, 2.598], [13.119, 6.875, 4.779], [8.724, 13.543, 2.339], [0.542, 12.281, 2.85], [6.267, 0.171, 7.863], [0.647, 14.194, 5.515], [11.798, 10.799, 12.627], [6.581, 3.721, 7.007], [8.014, 7.192, 4.903], [4.697, 7.016, 2.719], [14.111, 11.228, 12.876], [2.928, 9.403, 4.666], [5.397, 0.014, 0.391], [3.616, 2.243, 6.503], [13.854, 4.176, 10.561], [9.532, 3.158, 2.211], [10.156, 7.44, 1.565], [1.731, 0.834, 9.754], [7.697, 11.387, 9.368], [9.963, 7.57, 11.825], [10.516, 9.321, 5.647], [5.508, 4.015, 1.332], [9.302, 0.608, 13.099], [5.121, 5.096, 12.693], [12.822, 8.554, 9.365], [7.247, 3.416, 14.069], [7.845, 12.185, 5.139]]}}, "structure_relaxed_by_dft": {"cubic_cell_side_angstrom": 14.36, "positions_angstrom": {"Ge": [[4.875, 10.961, 13.571], [12.118, 8.714, 11.789], [13.787, 0.309, 10.143], [7.039, 1.216, 13.513], [3.876, 8.782, 1.262], [13.122, 3.124, 12.576], [10.005, 1.056, 1.25], [9.945, 11.687, 6.165], [7.117, 7.678, 2.791], [12.007, 3.047, 2.55], [6.983, 9.382, 8.649], [9.094, 3.992, 6.619], [14.305, 4.814, 5.081], [13.187, 11.332, 4.181]], "In": [[2.026, 11.973, 5.469], [11.519, 6.261, 13.776], [3.826, 2.13, 0.958], [0.155, 10.357, 1.138], [6.641, 3.273, 9.83], [3.574, 9.323, 7.429], [4.171, 1.013, 4.306], [1.074, 1.743, 7.448], [2.102, 3.553, 11.157], [4.459, 6.407, 9.586], [1.277, 7.718, 4.004], [13.309, 13.222, 7.204], [4.087, 14.28, 12.361], [9.23, 9.86, 0.794], [7.619, 0.647, 5.703], [10.68, 9.123, 8.364], [5.378, 12.363, 6.866], [3.063, 4.897, 6.564]], "Se": [[6.575, 1.678, 3.599], [8.389, 9.846, 12.714], [14.047, 10.654, 6.273], [3.84, 11.143, 1.402], [9.868, 1.829, 6.119], [2.419, 1.795, 13.108], [10.951, 3.855, 13.009], [13.681, 7.548, 13.127], [3.093, 5.978, 12.049], [13.571, 12.37, 9.662], [3.38, 11.875, 11.946], [13.241, 4.879, 1.528], [9.998, 4.507, 8.786], [12.375, 0.938, 1.496], [12.69, 1.318, 8.295], [6.06, 9.666, 6.457], [5.076, 9.051, 9.988], [8.556, 7.685, 8.816], [10.559, 12.109, 1.407], [2.121, 5.129, 4.031], [8.167, 6.468, 1.044], [3.985, 3.701, 9.341], [9.699, 5.513, 4.841], [0.474, 4.341, 7.383], [7.065, 11.833, 13.317], [11.574, 13.092, 5.028], [9.169, 2.579, 9.781], [9.943, 11.816, 8.703], [7.31, 9.974, 2.56], [3.006, 11.803, 8.025], [5.558, 5.907, 6.919], [13.017, 0.735, 12.344], [0.218, 3.547, 0.156], [4.871, 8.584, 13.487], [4.403, 12.768, 4.445], [12.782, 3.023, 4.809], [6.322, 0.873, 11.254], [1.562, 8.041, 1.34], [2.175, 1.512, 2.759], [2.348, 7.143, 8.07], [6.737, 5.696, 10.995], [12.465, 9.637, 2.703], [13.315, 6.925, 4.843], [8.935, 13.538, 2.313], [0.553, 12.342, 2.907], [6.126, 0.308, 7.825], [0.687, 14.348, 5.58], [11.896, 10.889, 12.833], [6.656, 3.799, 6.953], [8.088, 7.21, 4.97], [4.786, 7.171, 2.789], [14.196, 11.311, 13.111], [2.949, 9.501, 4.76], [5.419, 0.006, 0.437], [3.656, 2.253, 6.566], [13.998, 4.215, 10.695], [9.64, 3.128, 2.366], [10.278, 7.436, 1.594], [1.756, 0.891, 9.838], [7.696, 11.586, 9.369], [10.05, 7.598, 11.989], [10.549, 9.489, 5.771], [5.446, 4.134, 1.291], [9.324, 0.672, 13.326], [5.193, 5.097, 12.749], [12.901, 8.703, 9.531], [7.294, 3.417, 14.354], [7.932, 12.397, 5.245]]}}, "run_times": ["melt and quench on a learned NEP in LAMMPS, and an anneal on PET-MAD-S 1.6, 6 runs (100 atoms): 791 to 1,781 s each on 4 vCPUs (AMD EPYC, Intel Xeon).", "r²SCAN+rVV10 relaxation in VASP, 6 runs (100 atoms): 682 to 3,829 s each on 16 vCPUs (AMD EPYC).", "r²SCAN response to a field in VASP, with no result, 2 runs: 74 to 147 s each on 16 vCPUs (AMD EPYC, Intel Xeon).", "r²SCAN+rVV10 elastic constants in VASP, 6 runs (100 atoms): 590 to 1,634 s each on 16 vCPUs (AMD EPYC, Intel Xeon).", "HSE06 levels in VASP, 4 runs (100 atoms): 178 to 1,518 s each on 16 vCPUs (AMD EPYC, Intel Xeon).", "r²SCAN optical spectrum in VASP, 4 runs (100 atoms): 336 to 617 s each on 16 vCPUs (AMD EPYC, Intel Xeon).", "r²SCAN response to a field in VASP, 2 runs (100 atoms): 1,896 to 2,438 s each on 16 vCPUs (AMD EPYC).", "r²SCAN+rVV10 force constants in VASP, 2 runs (100 atoms): 602 to 703 s each on 16 vCPUs (AMD EPYC)."]}